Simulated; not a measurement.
{"material": "amorphous Hf₀.₆Sc₀.₄O₁.₈ on Ge", "family": "amorphous insulators on silicon, germanium and other cubic channels", "design": {"channel": "Ge", "host": "Hf", "guest": "Sc", "share": 0.4, "nitrogen": 0}, "what": "one periodic stack of amorphous Hf₀.₆Sc₀.₄O₁.₈ and Ge(001), with two interfaces", "formula": "Hf27Sc18Ge88O97", "method": "A stack is periodic, with two abrupt interfaces on Ge(001), and has no native oxide, interlayer, hydrogen or fixed charge. The insulator has just enough extra anions to take the electrons of the faces' cut bonds. The insulator was melted and quenched between the faces by the learned potential PET-MAD, with every mass set to 25 u, under restraints that keep the channel whole, its back bonds free of anions, the anions apart and the film unpolarised. Then r²SCAN relaxed it for up to about eight steps at one k-point, with the channel's inner planes held, and lined up the two sides by the potentials at their atoms. The insulator's edges are medians over 6 cells of the glass alone, which PET-MAD quenched and r²SCAN relaxed. They are from PBE0 with 1/ε∞ of exact exchange, in one snapshot of PET-MAD's zero-point and 300 K vibrations. The channel's edges are HSE06's at r²SCAN's lattice, with the valence edge raised as spin–orbit coupling raises r²SCAN's. The code is our DFT code, but for the channel's lattice and spin–orbit shift and the glass's ε∞, which are VASP's.", "check_against_measurements": {"summary": "This method failed its check, against internal photoemission from one group on 12 channels and photoemission from seven groups on silicon. Between channels, a change in the insulator's conduction edge over the channel's valence edge was 0.68 eV off (root mean square), where 0.5 was allowed and predicting no change gives 0.70. A change of insulator was 0.69 eV off for electrons, against 0.64, and 0.87 for holes, against 0.92. Without silica, both were about twice as far off as predicting no change. Against internal photoemission, the conduction edges of insulators other than silica lay 0.5 eV too low on silicon, on average, and 0.5 eV too high on germanium. Barriers for holes were 0.7 eV too high on average, and Al₂O₃'s and HfO₂'s on silicon 0.9 to 2.3 eV too high. Nine of the alloy channels weren't compared, SiGe among them. The channel's gap, which the barrier for electrons subtracts, is unchecked, as are the density, the permittivity and the bonds.", "properties": {}}, "caveats": ["The potential feels no long-range field, and it sets where the ions near the interface end up, and so the interface's dipole. Melting eight pairs again in r²SCAN moved their mean barriers by up to 0.7 eV, and the standard errors leave that out.", "A stack has a gap if r²SCAN gives it over 0.3 eV at its one k-point. The others are averaged in, and the mean is unsound if they are the majority.", "By our own rule, a cell is partly crystallised if its cations' strongest Bragg peak is over half a perfect crystal's. Glassy ones have 0.15 to 0.4 of it, and some lie between.", "The hybrid's gaps of these glasses can miss those of real films by about 2 eV either way. Silica's is 9.9 eV against a measured 8.9 (Afanas'ev and Stesmans, 2000)."], "against_photoemission": "This very pair wasn't compared. In the check's HfO₂ on Ge, the insulator's conduction edge over the channel's valence edge is 0.52 eV above one group's measured value, and the barrier for holes is within 0.1 eV of what follows from that group's gap of the insulator. This design may miss by another amount.", "this_stack": {"electron_barrier_ev": 2.887, "hole_barrier_ev": 2.569, "r2scan_gap_at_one_k_point_ev": 0.657}, "mean_of_all_stacks": {"electron_barrier_ev": 2.733, "hole_barrier_ev": 2.723, "percent_with_a_gap": 90.0}, "partly_crystallised": false, "strongest_bragg_peak_of_the_cations": 0.206, "mean_atom_of_the_channel_faces": {"bonds_to_insulator_anions": 2.062, "bonds_to_insulator_cations": 0.0, "bonds_along_the_face": 0.0, "share_with_under_four_bonds": 0.0}, "largest_force_left_ev_angstrom": 0.126, "quench_ps": 14.1, "structure_from_learned_potential": {"lattice_angstrom": [[11.361, 0.0, 0.0], [0.0, 11.361, 0.0], [0.0, 0.0, 32.045]], "sites_fractional": [["Ge", 0.9828, 0.038, 0.4581], ["Ge", 0.2236, 0.2182, 0.4479], ["Ge", 0.0301, 0.509, 0.446], ["Ge", 0.2229, 0.7339, 0.4489], ["Ge", 0.5146, 0.014, 0.432], ["Ge", 0.7108, 0.2339, 0.4346], ["Ge", 0.5357, 0.5255, 0.4483], ["Ge", 0.7379, 0.7495, 0.4462], ["Ge", 0.1369, 0.3733, 0.4007], ["Ge", 0.3558, 0.118, 0.3961], ["Ge", 0.1091, 0.882, 0.4076], ["Ge", 0.3764, 0.6286, 0.4057], ["Ge", 0.6119, 0.3842, 0.396], ["Ge", 0.8677, 0.1245, 0.3987], ["Ge", 0.6306, 0.8698, 0.3948], ["Ge", 0.8799, 0.6254, 0.4048], ["Ge", 0.0012, 0.2523, 0.3566], ["Ge", 0.2376, 0.9882, 0.355], ["Ge", 0.9978, 0.7522, 0.3581], ["Ge", 0.2582, 0.5022, 0.3569], ["Ge", 0.4897, 0.2484, 0.3547], ["Ge", 0.7527, 0.9988, 0.353], ["Ge", 0.4953, 0.7466, 0.3556], ["Ge", 0.7534, 0.5031, 0.3565], ["Ge", 0.125, 0.125, 0.3102], ["Ge", 0.375, 0.375, 0.3102], ["Ge", 0.125, 0.625, 0.3102], ["Ge", 0.375, 0.875, 0.3102], ["Ge", 0.625, 0.125, 0.3102], ["Ge", 0.875, 0.375, 0.3102], ["Ge", 0.625, 0.625, 0.3102], ["Ge", 0.875, 0.875, 0.3102], ["Ge", 0.0, 0.0, 0.2659], ["Ge", 0.25, 0.25, 0.2659], ["Ge", 0.0, 0.5, 0.2659], ["Ge", 0.25, 0.75, 0.2659], ["Ge", 0.5, 0.0, 0.2659], ["Ge", 0.75, 0.25, 0.2659], ["Ge", 0.5, 0.5, 0.2659], ["Ge", 0.75, 0.75, 0.2659], ["Ge", 0.125, 0.375, 0.2216], ["Ge", 0.375, 0.125, 0.2216], ["Ge", 0.125, 0.875, 0.2216], ["Ge", 0.375, 0.625, 0.2216], ["Ge", 0.625, 0.375, 0.2216], ["Ge", 0.875, 0.125, 0.2216], ["Ge", 0.625, 0.875, 0.2216], ["Ge", 0.875, 0.625, 0.2216], ["Ge", 0.0, 0.25, 0.1773], ["Ge", 0.25, 0.0, 0.1773], ["Ge", 0.0, 0.75, 0.1773], ["Ge", 0.25, 0.5, 0.1773], ["Ge", 0.5, 0.25, 0.1773], ["Ge", 0.75, 0.0, 0.1773], ["Ge", 0.5, 0.75, 0.1773], ["Ge", 0.75, 0.5, 0.1773], ["Ge", 0.125, 0.125, 0.1329], ["Ge", 0.375, 0.375, 0.1329], ["Ge", 0.125, 0.625, 0.1329], ["Ge", 0.375, 0.875, 0.1329], ["Ge", 0.625, 0.125, 0.1329], ["Ge", 0.875, 0.375, 0.1329], ["Ge", 0.625, 0.625, 0.1329], ["Ge", 0.875, 0.875, 0.1329], ["Ge", 0.0006, 0.9971, 0.0894], ["Ge", 0.2556, 0.2466, 0.0883], ["Ge", 0.998, 0.499, 0.0872], ["Ge", 0.2524, 0.7524, 0.0874], ["Ge", 0.4988, 0.9989, 0.0852], ["Ge", 0.7519, 0.2507, 0.0859], ["Ge", 0.5026, 0.4998, 0.0865], ["Ge", 0.7521, 0.7488, 0.0869], ["Ge", 0.129, 0.3718, 0.0464], ["Ge", 0.377, 0.1289, 0.0393], ["Ge", 0.1307, 0.8835, 0.0447], ["Ge", 0.374, 0.6254, 0.0426], ["Ge", 0.6328, 0.3818, 0.0397], ["Ge", 0.8755, 0.1139, 0.0442], ["Ge", 0.6276, 0.8723, 0.0412], ["Ge", 0.8754, 0.6236, 0.0413], ["Ge", 0.0189, 0.2289, 0.0058], ["Ge", 0.2234, 0.0284, 0.9954], ["Ge", 0.01, 0.7537, 0.0035], ["Ge", 0.2626, 0.4823, 0.0002], ["Ge", 0.4974, 0.2668, 0.9961], ["Ge", 0.7327, 0.0155, 0.9963], ["Ge", 0.5159, 0.7311, 0.9976], ["Ge", 0.7378, 0.5234, 0.9901], ["O", 0.2522, 0.9799, 0.9441], ["O", 0.2335, 0.5005, 0.9462], ["O", 0.1106, 0.3617, 0.8041], ["O", 0.4306, 0.2432, 0.7944], ["Hf", 0.566, 0.5554, 0.5479], ["O", 0.8918, 0.0748, 0.5053], ["O", 0.6894, 0.7857, 0.794], ["Hf", 0.744, 0.9652, 0.535], ["O", 0.5094, 0.6345, 0.801], ["O", 0.4418, 0.0025, 0.8098], ["O", 0.1264, 0.6192, 0.4669], ["O", 0.0885, 0.0685, 0.8368], ["Hf", 0.4165, 0.845, 0.5273], ["O", 0.7738, 0.2156, 0.8977], ["O", 0.8779, 0.818, 0.7445], ["Hf", 0.3662, 0.6885, 0.6304], ["Hf", 0.4931, 0.1024, 0.7599], ["Sc", 0.4582, 0.9704, 0.6095], ["O", 0.7436, 0.9913, 0.9408], ["O", 0.8343, 0.9219, 0.8577], ["O", 0.2984, 0.8098, 0.6808], ["Hf", 0.1134, 0.4762, 0.7596], ["Hf", 0.8769, 0.8662, 0.9173], ["O", 0.4792, 0.9615, 0.4821], ["O", 0.5129, 0.272, 0.9402], ["O", 0.1632, 0.1578, 0.6768], ["Sc", 0.0039, 0.9559, 0.7425], ["O", 0.9188, 0.1288, 0.6437], ["Sc", 0.8461, 0.5964, 0.8829], ["Hf", 0.5097, 0.8282, 0.7959], ["O", 0.9777, 0.1388, 0.7298], ["Hf", 0.8086, 0.1487, 0.7493], ["O", 0.8278, 0.307, 0.7148], ["Sc", 0.1388, 0.3653, 0.862], ["O", 0.9247, 0.4101, 0.6496], ["O", 0.4258, 0.5528, 0.5876], ["O", 0.4716, 0.7837, 0.9478], ["Sc", 0.0978, 0.7222, 0.6753], ["O", 0.6693, 0.586, 0.8618], ["O", 0.2761, 0.8005, 0.4943], ["O", 0.7799, 0.009, 0.7092], ["Hf", 0.2316, 0.9799, 0.6901], ["Sc", 0.2392, 0.4823, 0.6765], ["Sc", 0.4653, 0.1397, 0.5152], ["Hf", 0.7113, 0.84, 0.7262], ["Sc", 0.5792, 0.6038, 0.6934], ["Hf", 0.9945, 0.244, 0.6799], ["O", 0.4564, 0.5456, 0.8947], ["O", 0.8153, 0.9099, 0.5875], ["O", 0.2781, 0.3569, 0.6344], ["O", 0.7485, 0.738, 0.9126], ["Hf", 0.142, 0.0893, 0.8983], ["O", 0.0511, 0.8437, 0.7996], ["Hf", 0.8791, 0.8173, 0.8085], ["Hf", 0.3314, 0.2214, 0.6733], ["O", 0.5493, 0.7109, 0.6369], ["Hf", 0.6937, 0.7687, 0.6059], ["O", 0.7326, 0.2755, 0.6342], ["O", 0.9509, 0.523, 0.7545], ["O", 0.1228, 0.1423, 0.9743], ["O", 0.6188, 0.4207, 0.7998], ["O", 0.6121, 0.6186, 0.9727], ["O", 0.3782, 0.3819, 0.9839], ["O", 0.8814, 0.0112, 0.7872], ["O", 0.4568, 0.2412, 0.5662], ["Hf", 0.8672, 0.5245, 0.7003], ["Sc", 0.3705, 0.8846, 0.9044], ["O", 0.1067, 0.6794, 0.9697], ["O", 0.4999, 0.2739, 0.6476], ["O", 0.9112, 0.8508, 0.979], ["O", 0.6046, 0.8703, 0.5645], ["O", 0.5926, 0.9534, 0.7549], ["Sc", 0.7943, 0.0108, 0.6461], ["O", 0.1748, 0.6224, 0.7211], ["Hf", 0.441, 0.405, 0.767], ["O", 0.9808, 0.7245, 0.8962], ["O", 0.3405, 0.3472, 0.7181], ["O", 0.6192, 0.052, 0.6264], ["Sc", 0.4232, 0.3788, 0.6012], ["O", 0.3298, 0.7856, 0.7916], ["Hf", 0.8987, 0.3435, 0.9137], ["O", 0.3687, 0.8195, 0.5896], ["O", 0.9285, 0.3111, 0.9733], ["O", 0.4904, 0.7843, 0.863], ["Sc", 0.4072, 0.1332, 0.8548], ["Sc", 0.1981, 0.9301, 0.8105], ["Hf", 0.6202, 0.1331, 0.9197], ["O", 0.7937, 0.4882, 0.9404], ["O", 0.0167, 0.4839, 0.8967], ["O", 0.5954, 0.1384, 0.4552], ["O", 0.7242, 0.6086, 0.5788], ["O", 0.3124, 0.526, 0.7788], ["O", 0.0795, 0.1666, 0.4707], ["Sc", 0.6531, 0.3237, 0.6904], ["Sc", 0.9153, 0.0808, 0.8458], ["O", 0.2395, 0.5111, 0.8675], ["Sc", 0.3698, 0.4048, 0.9164], ["O", 0.555, 0.4449, 0.7216], ["O", 0.5033, 0.698, 0.5221], ["O", 0.2763, 0.9988, 0.8664], ["O", 0.7991, 0.2046, 0.8102], ["Hf", 0.7899, 0.4275, 0.6085], ["O", 0.9977, 0.4137, 0.4878], ["O", 0.8689, 0.3351, 0.5622], ["O", 0.1848, 0.9795, 0.7507], ["O", 0.3724, 0.0912, 0.718], ["O", 0.0722, 0.8998, 0.6839], ["O", 0.7637, 0.8454, 0.4889], ["O", 0.1055, 0.3913, 0.7059], ["O", 0.7092, 0.4974, 0.6632], ["O", 0.8538, 0.6473, 0.8219], ["O", 0.3255, 0.2174, 0.488], ["O", 0.9435, 0.6505, 0.6709], ["Hf", 0.133, 0.6268, 0.9101], ["O", 0.5214, 0.7513, 0.7305], ["O", 0.7274, 0.6258, 0.7318], ["O", 0.4888, 0.0286, 0.9016], ["O", 0.6247, 0.1313, 0.9854], ["O", 0.6565, 0.6221, 0.4624], ["O", 0.6294, 0.1967, 0.7361], ["O", 0.0277, 0.2386, 0.8898], ["O", 0.6534, 0.1166, 0.542], ["Hf", 0.6837, 0.5964, 0.799], ["O", 0.2022, 0.62, 0.636], ["Sc", 0.3568, 0.6312, 0.8436], ["O", 0.6153, 0.3995, 0.5813], ["O", 0.411, 0.0148, 0.5535], ["Hf", 0.6982, 0.3129, 0.8408], ["Hf", 0.5808, 0.6771, 0.9042], ["Sc", 0.3396, 0.6917, 0.7362], ["O", 0.2567, 0.7389, 0.8849], ["O", 0.5647, 0.2175, 0.8642], ["O", 0.3408, 0.0514, 0.6427], ["O", 0.8216, 0.4188, 0.8616], ["O", 0.28, 0.2529, 0.8849], ["O", 0.7357, 0.8296, 0.6628], ["Hf", 0.9181, 0.2724, 0.5099], ["O", 0.3941, 0.5839, 0.6843], ["Hf", 0.6134, 0.2072, 0.5958], ["O", 0.5208, 0.4596, 0.4976], ["O", 0.7751, 0.2959, 0.4792], ["O", 0.9964, 0.0015, 0.9081]]}, "structure_after_r2scan": {"lattice_angstrom": [[11.361, 0.0, 0.0], [0.0, 11.361, 0.0], [0.0, 0.0, 32.045]], "sites_fractional": [["Ge", 0.985, 0.0425, 0.4547], ["Ge", 0.2275, 0.2187, 0.447], ["Ge", 0.0295, 0.5102, 0.4449], ["Ge", 0.2223, 0.7322, 0.4491], ["Ge", 0.5153, 0.0122, 0.4325], ["Ge", 0.7098, 0.2347, 0.4349], ["Ge", 0.5329, 0.5247, 0.4479], ["Ge", 0.736, 0.7471, 0.4449], ["Ge", 0.1375, 0.375, 0.4008], ["Ge", 0.3573, 0.1159, 0.3965], ["Ge", 0.1107, 0.8801, 0.4081], ["Ge", 0.3749, 0.6297, 0.4059], ["Ge", 0.6116, 0.3848, 0.3962], ["Ge", 0.8657, 0.1278, 0.3978], ["Ge", 0.6303, 0.8703, 0.3947], ["Ge", 0.8792, 0.6258, 0.4046], ["Ge", 0.0024, 0.2532, 0.356], ["Ge", 0.2377, 0.9889, 0.3546], ["Ge", 0.9974, 0.7522, 0.3576], ["Ge", 0.2583, 0.5024, 0.3561], ["Ge", 0.4903, 0.2481, 0.3546], ["Ge", 0.7526, 0.9987, 0.3525], ["Ge", 0.495, 0.7469, 0.355], ["Ge", 0.7529, 0.5031, 0.3559], ["Ge", 0.125, 0.125, 0.3102], ["Ge", 0.375, 0.375, 0.3102], ["Ge", 0.125, 0.625, 0.3102], ["Ge", 0.375, 0.875, 0.3102], ["Ge", 0.625, 0.125, 0.3102], ["Ge", 0.875, 0.375, 0.3102], ["Ge", 0.625, 0.625, 0.3102], ["Ge", 0.875, 0.875, 0.3102], ["Ge", 0.0, 0.0, 0.2659], ["Ge", 0.25, 0.25, 0.2659], ["Ge", 0.0, 0.5, 0.2659], ["Ge", 0.25, 0.75, 0.2659], ["Ge", 0.5, 0.0, 0.2659], ["Ge", 0.75, 0.25, 0.2659], ["Ge", 0.5, 0.5, 0.2659], ["Ge", 0.75, 0.75, 0.2659], ["Ge", 0.125, 0.375, 0.2216], ["Ge", 0.375, 0.125, 0.2216], ["Ge", 0.125, 0.875, 0.2216], ["Ge", 0.375, 0.625, 0.2216], ["Ge", 0.625, 0.375, 0.2216], ["Ge", 0.875, 0.125, 0.2216], ["Ge", 0.625, 0.875, 0.2216], ["Ge", 0.875, 0.625, 0.2216], ["Ge", 0.0, 0.25, 0.1773], ["Ge", 0.25, 0.0, 0.1773], ["Ge", 0.0, 0.75, 0.1773], ["Ge", 0.25, 0.5, 0.1773], ["Ge", 0.5, 0.25, 0.1773], ["Ge", 0.75, 0.0, 0.1773], ["Ge", 0.5, 0.75, 0.1773], ["Ge", 0.75, 0.5, 0.1773], ["Ge", 0.125, 0.125, 0.1329], ["Ge", 0.375, 0.375, 0.1329], ["Ge", 0.125, 0.625, 0.1329], ["Ge", 0.375, 0.875, 0.1329], ["Ge", 0.625, 0.125, 0.1329], ["Ge", 0.875, 0.375, 0.1329], ["Ge", 0.625, 0.625, 0.1329], ["Ge", 0.875, 0.875, 0.1329], ["Ge", 0.0008, 0.9963, 0.0901], ["Ge", 0.2542, 0.2492, 0.0881], ["Ge", 0.9976, 0.4991, 0.0878], ["Ge", 0.2533, 0.7521, 0.088], ["Ge", 0.4983, 0.9987, 0.0861], ["Ge", 0.7521, 0.2509, 0.0871], ["Ge", 0.5012, 0.5011, 0.0869], ["Ge", 0.7528, 0.7482, 0.0876], ["Ge", 0.128, 0.3758, 0.0453], ["Ge", 0.3771, 0.1292, 0.04], ["Ge", 0.1311, 0.8823, 0.0455], ["Ge", 0.3714, 0.6248, 0.0418], ["Ge", 0.6348, 0.384, 0.0415], ["Ge", 0.8749, 0.1139, 0.0456], ["Ge", 0.6272, 0.871, 0.0423], ["Ge", 0.8759, 0.6237, 0.0417], ["Ge", 0.0158, 0.2301, 0.0077], ["Ge", 0.223, 0.0294, 0.9971], ["Ge", 0.0124, 0.7513, 0.0049], ["Ge", 0.2613, 0.484, 0.9977], ["Ge", 0.5013, 0.2679, 0.0001], ["Ge", 0.7304, 0.0168, 0.999], ["Ge", 0.5158, 0.7311, 0.9987], ["Ge", 0.7366, 0.5241, 0.9913], ["O", 0.2517, 0.9843, 0.9455], ["O", 0.2429, 0.5012, 0.9427], ["O", 0.127, 0.3591, 0.8075], ["O", 0.4391, 0.2391, 0.7962], ["Hf", 0.5684, 0.5492, 0.5483], ["O", 0.8961, 0.0685, 0.502], ["O", 0.6942, 0.7886, 0.7943], ["Hf", 0.7447, 0.9585, 0.5347], ["O", 0.5161, 0.6445, 0.806], ["O", 0.457, 0.0055, 0.8129], ["O", 0.1239, 0.62, 0.467], ["O", 0.0795, 0.063, 0.84], ["Hf", 0.4196, 0.8398, 0.5279], ["O", 0.7875, 0.2091, 0.8959], ["O", 0.882, 0.8155, 0.7459], ["Hf", 0.3686, 0.6819, 0.6313], ["Hf", 0.4969, 0.0982, 0.7603], ["Sc", 0.4616, 0.9626, 0.6101], ["O", 0.7439, 0.9939, 0.9438], ["O", 0.8326, 0.9215, 0.8596], ["O", 0.3019, 0.8023, 0.6825], ["Hf", 0.1155, 0.4709, 0.762], ["Hf", 0.8738, 0.8669, 0.9196], ["O", 0.4836, 0.9579, 0.4829], ["O", 0.5271, 0.2818, 0.9446], ["O", 0.1664, 0.1506, 0.6774], ["Sc", 0.007, 0.9538, 0.7438], ["O", 0.9229, 0.1204, 0.6451], ["Sc", 0.8478, 0.597, 0.8856], ["Hf", 0.5152, 0.8312, 0.7977], ["O", 0.9793, 0.135, 0.7308], ["Hf", 0.8095, 0.1462, 0.7491], ["O", 0.8296, 0.3039, 0.7149], ["Sc", 0.1546, 0.3796, 0.8654], ["O", 0.9293, 0.4006, 0.6499], ["O", 0.4292, 0.5469, 0.5888], ["O", 0.4732, 0.7881, 0.9495], ["Sc", 0.1038, 0.7139, 0.6783], ["O", 0.672, 0.5838, 0.8648], ["O", 0.2796, 0.796, 0.4944], ["O", 0.7816, 0.0042, 0.7096], ["Hf", 0.236, 0.9727, 0.6921], ["Sc", 0.2442, 0.4744, 0.6786], ["Sc", 0.465, 0.1342, 0.5153], ["Hf", 0.7162, 0.836, 0.7266], ["Sc", 0.5852, 0.5982, 0.6938], ["Hf", 0.0002, 0.237, 0.6802], ["O", 0.4519, 0.554, 0.8945], ["O", 0.8168, 0.9047, 0.5872], ["O", 0.2816, 0.35, 0.6356], ["O", 0.7482, 0.7384, 0.9154], ["Hf", 0.1349, 0.0868, 0.9001], ["O", 0.053, 0.8436, 0.8018], ["Hf", 0.8805, 0.8181, 0.81], ["Hf", 0.335, 0.2129, 0.6736], ["O", 0.5516, 0.7099, 0.6373], ["Hf", 0.6958, 0.7643, 0.6059], ["O", 0.7368, 0.2688, 0.6334], ["O", 0.9509, 0.5076, 0.7583], ["O", 0.1205, 0.1416, 0.9778], ["O", 0.623, 0.4237, 0.8005], ["O", 0.6099, 0.6169, 0.9739], ["O", 0.3792, 0.3804, 0.9866], ["O", 0.8779, 0.0085, 0.7881], ["O", 0.4593, 0.2364, 0.5659], ["Hf", 0.8697, 0.5115, 0.7031], ["Sc", 0.3751, 0.8949, 0.9056], ["O", 0.1101, 0.6741, 0.972], ["O", 0.5033, 0.2671, 0.6478], ["O", 0.9128, 0.8476, 0.9805], ["O", 0.6055, 0.8671, 0.5644], ["O", 0.5898, 0.9479, 0.7524], ["Sc", 0.797, 0.0042, 0.6463], ["O", 0.1808, 0.6136, 0.7243], ["Hf", 0.4472, 0.3979, 0.7667], ["O", 0.9814, 0.7297, 0.8983], ["O", 0.3464, 0.3385, 0.7186], ["O", 0.6222, 0.0468, 0.6266], ["Sc", 0.4255, 0.3729, 0.6017], ["O", 0.3348, 0.7873, 0.7935], ["Hf", 0.9087, 0.3449, 0.9145], ["O", 0.3702, 0.8124, 0.5898], ["O", 0.9225, 0.3057, 0.9744], ["O", 0.4948, 0.7948, 0.8656], ["Sc", 0.4149, 0.1445, 0.8554], ["Sc", 0.1988, 0.9304, 0.813], ["Hf", 0.6279, 0.1403, 0.9218], ["O", 0.794, 0.4856, 0.9423], ["O", 0.0181, 0.4891, 0.9007], ["O", 0.5953, 0.1377, 0.455], ["O", 0.7257, 0.6049, 0.5795], ["O", 0.3302, 0.525, 0.7786], ["O", 0.0814, 0.1675, 0.4687], ["Sc", 0.6545, 0.3182, 0.6894], ["Sc", 0.9042, 0.0808, 0.8465], ["O", 0.2172, 0.5458, 0.8605], ["Sc", 0.3943, 0.4023, 0.9201], ["O", 0.5602, 0.4394, 0.7215], ["O", 0.5082, 0.6933, 0.5234], ["O", 0.2804, 0.0142, 0.8672], ["O", 0.7963, 0.2045, 0.8094], ["Hf", 0.796, 0.4208, 0.6089], ["O", 0.9929, 0.4144, 0.4861], ["O", 0.8745, 0.3299, 0.5615], ["O", 0.1871, 0.9779, 0.7531], ["O", 0.3726, 0.0862, 0.7201], ["O", 0.0767, 0.8924, 0.6868], ["O", 0.762, 0.8395, 0.4886], ["O", 0.1088, 0.3845, 0.7084], ["O", 0.7148, 0.4907, 0.6636], ["O", 0.8543, 0.6492, 0.8246], ["O", 0.325, 0.2123, 0.4884], ["O", 0.9525, 0.6367, 0.6755], ["Hf", 0.1351, 0.6376, 0.9098], ["O", 0.5264, 0.7405, 0.7319], ["O", 0.732, 0.6183, 0.7337], ["O", 0.4945, 0.0407, 0.9041], ["O", 0.6258, 0.1341, 0.988], ["O", 0.6544, 0.6201, 0.4605], ["O", 0.6307, 0.1925, 0.7356], ["O", 0.0498, 0.2482, 0.8949], ["O", 0.6574, 0.1103, 0.542], ["Hf", 0.6858, 0.5991, 0.8012], ["O", 0.2057, 0.6124, 0.6385], ["Sc", 0.3564, 0.6446, 0.8443], ["O", 0.6179, 0.3939, 0.582], ["O", 0.4129, 0.0098, 0.5544], ["Hf", 0.704, 0.317, 0.8414], ["Hf", 0.5801, 0.6807, 0.9048], ["Sc", 0.3486, 0.6843, 0.7381], ["O", 0.2596, 0.7571, 0.8876], ["O", 0.5699, 0.2331, 0.8687], ["O", 0.3462, 0.0425, 0.6447], ["O", 0.8278, 0.4194, 0.8632], ["O", 0.3071, 0.2836, 0.884], ["O", 0.7418, 0.8218, 0.6631], ["Hf", 0.9204, 0.2703, 0.5083], ["O", 0.3997, 0.5775, 0.6848], ["Hf", 0.6162, 0.202, 0.5952], ["O", 0.5215, 0.4571, 0.4972], ["O", 0.7729, 0.2923, 0.4805], ["O", 0.9911, 0.0052, 0.9122]]}, "definitions": "The barrier for holes is the channel's valence edge less the insulator's, and that for electrons is the insulator's conduction edge less the channel's. By our own rule, the glass's valence edge passes over one filled level for every 20 anions, which in oxides usually puts it 0.2 to 0.7 eV under the highest, and with nitrogen can put it further. Its conduction edge passes over up to as many empty levels that are spread over fewer than ten atoms.", "run_times": ["r²SCAN and HSE06 on the channel's crystal in our DFT code (8 atoms): 44 s on 16 vCPUs (Intel Xeon).", "melt, quench and vibrations of the glass with PET-MAD, 6 runs (98 atoms): 1,134 to 1,281 s each on 4 vCPUs (Intel Xeon).", "r²SCAN relaxation of the glass in our DFT code, 6 runs (98 atoms): 154 to 332 s each on 16 vCPUs (AMD EPYC, Intel Xeon).", "levels of the glass in our DFT code, once with HSE06 and twice with dielectric-dependent PBE0, 6 runs (98 atoms): 350 to 711 s each on 16 vCPUs (AMD EPYC, Intel Xeon).", "melt and quench of the insulator on the channel with PET-MAD, 10 runs (230 atoms): 973 to 1,618 s each on 16 vCPUs (AMD EPYC).", "r²SCAN relaxation of the stack in our DFT code, 10 runs (230 atoms): 414 to 896 s each on 16 vCPUs (AMD EPYC, Intel Xeon)."]}